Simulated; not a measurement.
{"formula": "K3NaNi2Cl9", "space_group": "P-3m1", "property": "relaxed structure and formation energy", "method": {"name": "r²SCAN+U (U = 2.4 eV on Ni)", "program": "dft", "known_error": "On oxides and halides with a U in our tests, it missed measured formation enthalpies by 0.03 eV per atom and volumes by 1% on average. Its competing phases and elements may have used any of our builds. Put on one zero, their energies agreed within 0.13 meV per atom in nine of ten, but about one magnetic run in fifty ended in another state."}, "notes": ["A learned potential took the relaxation's first steps, and DFT finished it. No distortion of lower symmetry was looked for, except any that an order of spins or orbitals brings, so the crystal may be unstable against one.", "The hull is built from a list of measured and predicted phases of these elements, in the same method. Most of those were relaxed by a learned potential and then loosely by DFT, which in a few left the potential's cell as it was.", "The energies of the metals with a U, and of O₂, F₂ and Cl₂, each have a shift that is fitted to measured formation enthalpies.", "The states at the Fermi level are averaged over about 0.1 eV.", "A label such as K1 counts that element's sites, in the structure's order.", "The formation energy is relative to bcc K, bcc Na, Ni's fitted energy and Cl₂'s fitted energy.", "Our list of phases has no other structure of this formula, so none was compared.", "r²SCAN+U can choose the wrong magnetic order, or give one to a crystal that really has none."], "caution": "Some of these results are doubtful; see the notes after them.", "values": {"formation_energy_eV_per_atom": -1.527, "energy_above_hull_meV_per_atom": 79, "band_gap_eV": 0.0, "states_at_fermi_level_per_eV_per_atom": 0.23, "unenhanced_sommerfeld_coefficient_mJ_per_K2_per_mol_of_atoms": 0.53, "density_g_per_cm3": 2.65, "volume_Å3_per_atom": 24.11, "magnetic_order": "ferromagnetic", "kind_of_order_is_decided_in_this_method": false, "net_moment_μB_per_formula_unit": 3.0, "dimensions_of_bonding": 3, "is_polar": false, "nearest_neighbours_Å": {"Ni–Cl": 2.31, "Na–Cl": 2.65, "K–Cl": 3.43}, "neighbours": {"K1": "12 Cl (6 at 3.43 and 6 at 3.47 Å) [KCl₁₂ cuboctahedron]", "K2": "12 Cl (6 at 3.47, 3 at 3.51 and 3 at 3.63 Å) [KCl₁₂ cuboctahedron]", "Na": "6 Cl at 2.65 Å [NaCl₆ octahedron, angles 86 to 94°]", "Ni": "6 Cl (3 at 2.31 and 3 at 2.46 Å) [NiCl₆ octahedron]", "Cl1": "2 Ni at 2.46 Å (180° apart) and 4 K (2 at 3.47 and 2 at 3.51 Å)", "Cl2": "1 Ni at 2.31 Å, 1 Na at 2.65 Å and 4 K (1 at 3.43, 2 at 3.47 and 1 at 3.63 Å)"}, "lowest_mixture_of_other_formulas": [{"formula": "KNiCl3", "space_group": "P6_3cm", "share_of_atoms": 0.583, "formation_energy_eV_per_atom": -1.529, "structure_is_from": "the Materials Project"}, {"formula": "K3NaNiCl6", "space_group": "R-3c", "share_of_atoms": 0.183, "formation_energy_eV_per_atom": -1.895, "structure_is_by_analogy": true}, {"formula": "KCl3", "space_group": "Pnma", "share_of_atoms": 0.133, "formation_energy_eV_per_atom": -1.182, "structure_is_from": "our own calculations"}, {"formula": "NaCl", "space_group": "Fm-3m", "share_of_atoms": 0.1, "formation_energy_eV_per_atom": -2.086, "structure_is_from": "the Materials Project"}], "energy_above_that_mixture_meV_per_atom": 79}, "structure": {"cell": {"a": 6.933, "c": 8.686}, "sites": [["K", "1a", 0, 0, 0], ["K", "2d", "1/3", "2/3", 0.3318], ["Na", "1b", 0, 0, 0.5], ["Ni", "2d", "1/3", "2/3", 0.8356], ["Cl", "3e", 0.5, 0, 0], ["Cl", "6i", 0.1743, 0.8257, 0.6871]], "relaxed_in": "r²SCAN+U (U = 2.4 eV on Ni)", "before_relaxation": {"source": "a calculated one from the Alexandria database", "space_group": "P-3m1", "cell": {"a": 6.951, "c": 8.794}, "sites": [["K", "1a", 0, 0, 0], ["K", "2d", "1/3", "2/3", 0.3199], ["Na", "1b", 0, 0, 0.5], ["Ni", "2d", "1/3", "2/3", 0.8378], ["Cl", "3e", 0.5, 0, 0], ["Cl", "6i", 0.1759, 0.8241, 0.6918]]}}, "notes_on_the_results": {"notes": ["Through its 6 Cl, Na shares corners with 6 Ni. Through its 6 Cl, Ni shares corners with 3 Na and 3 Ni (Ni–Cl–Ni 180°). That count leaves out K.", "The magnetic order is undecided, since the lowest states are too close to rank with confidence.", "Occupations of the d shells' natural orbitals, out of 1 for each spin, with U = 2.4 eV on Ni: Ni, majority 1.00 × 3, 0.96 × 2 and minority 1.00 × 3, 0.20 × 2.", "The electrons with a U may settle in several states, and this is the lowest that a search found in this cell.", "Its Fermi level lies about 0.2 eV below a gap of about 2.0 eV, with 1 hole between them for every 15 atoms.", "The crystal comes out as a metal with its U, which suits insulators: a U favours moments, and an order of charges or orbitals that would open a gap can be missed."]}, "run_times": {"relaxation_and_ground_state": ["The learned potential PET-OMat, first guess at the structure, which DFT may not use (15 atoms): 13 s on 4 vCPUs (AMD EPYC).", "r²SCAN+U single point, 7 runs (15 atoms): from 9 s (18 k-points, spin-polarised, light settings) to 25 s (72 k-points, spin-polarised, light settings) on 4 vCPUs (Intel Xeon), summing to 1.9 min.", "r²SCAN+U single point, 13 runs (spin-polarised): from 12 s (15 atoms, 384 k-points) to 3.5 min (60 atoms, 96 k-points) on 16 vCPUs, summing to 9.9 min.", "r²SCAN+U search for the lowest filling of the orbitals, 2 runs (15 atoms, 9 k-points, spin-polarised, light settings): 12 to 19 s each on 4 vCPUs (Intel Xeon).", "r²SCAN+U relaxation, 3 runs (spin-polarised): from 27 s (15 atoms, 144 k-points, 5 steps) to 2.3 min (60 atoms, 36 k-points, 6 steps) on 16 vCPUs (Intel Xeon), summing to 3.2 min.", "r²SCAN+U single point with band energies, 3 runs (15 atoms, 384 k-points, spin-polarised): from 17 s (bands at 104 k-points) to 36 s (bands at 52 k-points) on 16 vCPUs, summing to 73 s.", "Together these used 4.0 vCPU-hours."]}}